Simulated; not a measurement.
{"formula": "Au4In2Ga", "space_group": "Cmcm", "property": "orbital make-up of the electronic states", "method": {"name": "r²SCAN, with Löwdin's projections of the states", "program": "our DFT code", "known_error": "In our tests on 61 crystals, our DFT code and VASP agreed within 0.05 eV on a centre and 1 point on a share nine times in ten, but another choice of orbitals often changes a share by 10 to 60% of itself, and typically moves a centre by 0.1 eV, or by 0.3 for an early metal's d and 0.7 for a metal's p."}, "notes": ["Our DFT code projects the states on free atoms' orbitals, made orthogonal by Löwdin's method, and our own script averages over energy, so counts and shares are approximate.", "A shell's centre is the mean energy of the middle 80% of its filled states, over all its element's atoms, and its marks are the means around their 10% and 90% points. Its count includes its share of the bonds, so a formally empty shell has one too.", "Energies are from the Fermi level, and states are counted down to −12 eV, or −17 for In 5s, In 5p, Ga 4s and Ga 4p. A shell may have gaps between its marks, so its centre is a mean and needn't be a level. Weight in a distant band can pull a mark far out, and the centre too.", "Densities of states are of both spins, and are converged to about 5%, except beside narrow peaks and in dips. Those at the Fermi level are averaged over about 0.1 eV, so beside a steep edge they take in its tail.", "The rest of the states lies in shells that aren't named, such as most elements' outer s, or in no orbital, as between the atoms. Most metals' empty p shells aren't projected on, so their neighbours' counts and shares take in part of that weight.", "These states are calculated without spin–orbit coupling, which would split Au 5d and In 5p."], "values": {"filled_shells": {"Au 5d": {"electrons_per_atom": 9.6, "centre_eV": -4.79, "lower_mark_eV": -6.3, "upper_mark_eV": -3.3}, "In 5s": {"electrons_per_atom": 1.4, "centre_eV": -5.3, "lower_mark_eV": -8.3, "upper_mark_eV": -1.0}, "In 5p": {"electrons_per_atom": 2.0, "centre_eV": -3.65, "lower_mark_eV": -7.3, "upper_mark_eV": -0.5}, "Ga 4s": {"electrons_per_atom": 1.6, "centre_eV": -5.84, "lower_mark_eV": -9.0, "upper_mark_eV": -1.3}, "Ga 4p": {"electrons_per_atom": 2.0, "centre_eV": -3.41, "lower_mark_eV": -7.2, "upper_mark_eV": -0.4}}, "states_at_the_fermi_level_per_eV_per_atom": 0.33, "mean_states_per_eV_per_atom_in_ranges_from_the_fermi_level": {"−1.5 to 0 eV": 0.33, "−0.3 to 0 eV": 0.35, "0 to 0.3 eV": 0.34, "0 to 1.5 eV": 0.35}, "shares_at_the_fermi_level_percent": {"In 5p": 35, "Ga 4p": 19, "Au 5d": 13, "In 5s": 10, "Ga 4s": 3, "the rest": 20}, "states_at_the_fermi_level_per_eV_per_atom_of_its_element": {"Au 5d": 0.073, "In 5s": 0.12, "In 5p": 0.41, "Ga 4s": 0.072, "Ga 4p": 0.44}}, "structure": {"cell": {"a": 16.993, "b": 6.748, "c": 5.42}, "sites": [["Au", "8e", 0.0836, 0, 0], ["Au", "8g", 0.1482, 0.3595, 0.25], ["In", "8g", 0.1934, 0.751, 0.25], ["Ga", "4c", 0, 0.2844, 0.25]], "relaxed_in": "r²SCAN", "starting_structure": "a calculated one from the Alexandria database"}, "ground_state": {"method": "r²SCAN", "program": "our DFT code", "energy_above_hull_meV_per_atom": 100, "magnetic_order": "none"}, "notes_on_the_results": {"notes": ["Within 1.5 eV of the Fermi level the density of states, per eV and atom and averaged over about 0.1 eV, is highest (0.38) at +0.95 eV. Within 1.5 eV of the Fermi level it is lowest (0.28) at +0.45 eV.", "The remaining notes are on the crystal's structure and ground state.", "The crystal's relaxation began in space group P2_1/m with 14 atoms in the primitive cell, and ended within 0.03 Å of the higher symmetry of space group Cmcm."]}, "run_times": {"this_property": ["Our DFT code, r²SCAN single point with density of states (14 atoms, 210 k-points, 1,056-point k-mesh for the density of states): 2.3 min on 16 vCPUs (Intel Xeon)."]}}